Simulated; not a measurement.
{"formula": "MgCo3MnO8", "space_group": "C2", "property": "magnetic ground state among collinear orders", "method": {"name": "r²SCAN+U (U = 2.3 eV on Co and 1.7 eV on Mn)", "program": "dft", "known_error": "On oxides and halides with a U in our tests, it told rightly whether a magnet has a net moment or is an antiferromagnet in 158 of 184, missed measured ordered moments by 0.3 μB on average, and gave an order to 10 of 11 that really have none. Its competing phases and elements may have used one too. Put on one zero, their energies agreed within 0.13 meV per atom in nine of ten, but about one magnetic run in fifty ended in another state."}, "notes": ["The moments are spins alone, and a site's is that within a sphere whose radius is about 0.4 of its atom's shortest bond.", "A label such as Co1 counts that element's sites, in the structure's order.", "In our tests on oxides, the gap in r²SCAN with a U missed measured ones by 0.5 eV on average, and was about as often too wide as too narrow."], "caution": "Some of these results are doubtful; see the notes after them.", "values": {"magnetic_order": "antiferromagnetic", "kind_of_order_is_decided_in_this_method": true, "net_moment_μB_per_formula_unit": 0.0, "site_moments_μB": {"Co1": [1.06, -1.06], "Mn": [2.63, -2.63], "O2": [0.04, -0.04], "O3": [0.05, -0.05]}, "list_of_orders": [{"order": "the ground state's order (spins opposed in none of the Co1–Mn pairs at 2.75 Å, all at 2.85 Å, half at 4.84 Å, half at 4.89 Å and none of the Co1–Co1 pairs at 6.81 Å)", "energy_meV_per_magnetic_atom": -1.2}, {"order": "spins opposed in none of the Co1–Mn pairs at 2.75 Å, all at 2.85 Å, half at 4.84 Å, half at 4.89 Å and all of the Co1–Co1 pairs at 6.81 Å", "energy_meV_per_magnetic_atom": -1.0}, {"order": "spins opposed in none of the Co1–Mn pairs at 2.75 Å, none at 2.85 Å, all at 4.84 Å, all at 4.89 Å and none of the Co1–Co1 pairs at 6.81 Å", "energy_meV_per_magnetic_atom": -0.3}, {"order": "parallel spins", "energy_meV_per_magnetic_atom": 0}, {"order": "spins opposed in all of the Co1–Mn pairs at 2.75 Å, none at 2.85 Å, half at 4.84 Å, half at 4.89 Å and none of the Co1–Co1 pairs at 6.81 Å", "energy_meV_per_magnetic_atom": 4.7}]}, "structure": {"cell": {"a": 9.68, "b": 5.608, "c": 6.811, "beta": 134.11}, "sites": [["Mg", "2a", 0, 0, 0], ["Co", "2b", 0, 0.7515, 0.5], ["Co", "4c", 0.2395, 0.496, 0.4756], ["Mn", "2b", 0, 0.2427, 0.5], ["O", "4c", 0.0661, 0.2331, 0.2936], ["O", "4c", 0.0677, 0.7589, 0.2967], ["O", "4c", 0.1788, 0.9928, 0.7047], ["O", "4c", 0.1841, 0.4975, 0.6942]], "relaxed_in": "r²SCAN+U (U = 2.3 eV on Co and 1.7 eV on Mn)", "starting_structure": "a calculated one from the Materials Project"}, "ground_state": {"method": "r²SCAN+U", "program": "dft", "energy_above_hull_meV_per_atom": 79}, "notes_on_the_results": {"notes": ["By their coarse meshes of k-points, the list's energies can be several meV off.", "Another structure of this formula, one from the Materials Project in space group Cm, lies 11 meV per atom below the crystal.", "Spins are parallel out to 2.75 Å, and opposed in all of the Co1–Mn pairs at 2.85 Å. The spins form (110) layers 2.2 Å apart, two up and two down.", "This is the lowest state found from 18 collinear starts. The list's distances and energies, per magnetic atom, are from rougher runs with fewer k-points, on the structure relaxed from parallel spins. With the full k-points, and relaxed only where that promised a gain, this state lies 1.2 meV per magnetic atom below parallel spins. Relaxing this order promised next to no gain, so its structure is the one to which the parallel start relaxed. The list leaves out further states, from −0.1 up. The atoms that count as magnetic here are 1/3 of the Co and all of the Mn.", "The electrons with a U may settle in several states, and this is the lowest that a search found in this cell. A run that starts from free atoms' orbitals, with high parallel spins, ends instead in a metal. That lies 183 meV per atom above the lowest state that a search of the orbitals finds, with both on a starting guess that a learned potential had relaxed and DFT hadn't."]}}